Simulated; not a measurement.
{"formula": "Ti4Ta2WMo2", "space_group": "P-1", "property": "orbital make-up of the electronic states", "method": {"name": "r²SCAN, with Löwdin's projections of the states", "program": "our DFT code", "known_error": "In our tests on 61 crystals, our DFT code and VASP agreed within 0.05 eV on a centre and 1 point on a share nine times in ten, but another choice of orbitals often changes a share by 10 to 60% of itself, and typically moves a centre by 0.1 eV, or by 0.3 for an early metal's d and 0.7 for a metal's p."}, "notes": ["Our DFT code projects the states on free atoms' orbitals, made orthogonal by Löwdin's method, and our own script averages over energy, so counts and shares are approximate.", "A shell's centre is the mean energy of the middle 80% of its filled states, over all its element's atoms, and its marks are the means around their 10% and 90% points. Its count includes its share of the bonds, so a formally empty shell has one too.", "Energies are from the Fermi level, and states are counted down to −17 eV. A shell may have gaps between its marks, so its centre is a mean and needn't be a level. Weight in a distant band can pull a mark far out, and the centre too.", "Densities of states are of both spins, and are converged to about 5%, except beside narrow peaks and in dips. Those at the Fermi level are averaged over about 0.1 eV, so beside a steep edge they take in its tail.", "The rest of the states lies in shells that aren't named, such as most elements' outer s, or in no orbital, as between the atoms. Most metals' empty p shells aren't projected on, so their neighbours' counts and shares take in part of that weight.", "These states are calculated without spin–orbit coupling, which would split Ta 5d and W 5d."], "values": {"filled_shells": {"Ti 3d": {"electrons_per_atom": 2.8, "centre_eV": -1.42, "lower_mark_eV": -3.2, "upper_mark_eV": -0.3}, "Ta 5d": {"electrons_per_atom": 4.0, "centre_eV": -1.99, "lower_mark_eV": -3.6, "upper_mark_eV": -0.5}, "W 5d": {"electrons_per_atom": 5.1, "centre_eV": -1.89, "lower_mark_eV": -3.5, "upper_mark_eV": -0.6}, "Mo 4d": {"electrons_per_atom": 5.5, "centre_eV": -1.87, "lower_mark_eV": -3.5, "upper_mark_eV": -0.6}}, "states_at_the_fermi_level_per_eV_per_atom": 0.94, "mean_states_per_eV_per_atom_in_ranges_from_the_fermi_level": {"−1.5 to 0 eV": 1.32, "−0.3 to 0 eV": 1.04, "0 to 0.3 eV": 1.02, "0 to 1.5 eV": 0.72}, "shares_at_the_fermi_level_percent": {"Ti 3d": 48, "Ta 5d": 17, "Mo 4d": 11, "W 5d": 6, "the rest": 18}, "states_at_the_fermi_level_per_eV_per_atom_of_its_element": {"Ti 3d": 1.02, "Ta 5d": 0.71, "W 5d": 0.5, "Mo 4d": 0.45}}, "structure": {"cell": {"a": 5.313, "b": 5.312, "c": 5.321, "alpha": 93.69, "beta": 93.84, "gamma": 93.47}, "sites": [["Ti", "2i", 0.2397, 0.5649, 0.9066], ["Ti", "2i", 0.435, 0.094, 0.7629], ["Ta", "2i", 0.0987, 0.7634, 0.4339], ["W", "1a", 0, 0, 0], ["Mo", "2i", 0.3293, 0.3321, 0.3326]], "relaxed_in": "r²SCAN", "starting_structure": "a calculated one from the Alexandria database"}, "ground_state": {"method": "r²SCAN", "program": "our DFT code", "energy_above_hull_meV_per_atom": 43, "magnetic_order": "none"}, "notes_on_the_results": {"notes": ["Within 1.5 eV of the Fermi level the density of states, per eV and atom and averaged over about 0.1 eV, is highest (1.73) at the lower end of that range. Within 1.5 eV of the Fermi level it is lowest (0.43) at +1.05 eV."]}, "run_times": {"this_property": ["Our DFT code, r²SCAN single point with density of states (9 atoms, 7×7×7 k-mesh, 13×13×13 k-mesh for the density of states): 70 s on 16 vCPUs (AMD EPYC)."]}}